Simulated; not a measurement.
{"formula": "Ge2SiS4", "space_group": "P2_1/c", "property": "point defect", "of": {"defect": "As on Ge's site", "site": ["Ge", "4e", 0.0347, 0.1679, 0.2803]}, "method": {"name": "HSE06 supercell at one k-point, with the atoms held where r²SCAN+rVV10 left them after a search in PBEsol, and corrected for its size", "program": "VASP 6.6.1, with our DFT code for the band gap and the permittivities, and pydefect 0.10.1 for the correction"}, "notes": ["Charges from +1 to −3 were calculated, in a supercell of 56 atoms whose images lie 10.9 Å apart. There, at one mean-value k-point, away from Γ, VASP relaxed 20 defect structures with PBEsol, and then, with r²SCAN+rVV10, the best at each charge that the defect held. A relaxation stops, often at its first step in the second functional, once it is predicted to gain under 4 meV more in the first or 8 meV in the second, and that gain is counted. One that runs out of steps may have up to 50 meV left. The size correction (after Kumagai and Oba) uses a static permittivity of 11.1 to 12.5 by axis. Of two sites it is on the one that is lowest at a charge of +1, by 0.11 eV in PBEsol. Its other charges were started only there, and on another site its levels may differ.", "Only the nearest neighbours are listed, so longer bonds may be left out.", "The remaining notes are on the crystal's structure and ground state.", "The gap in r²SCAN+rVV10 is typically 20 to 30% too narrow, by our tests."], "caution": "Some of these results are doubtful; see the notes after them.", "values": {"host_band_gap_eV": 3.04, "stable_charges": null, "transition_levels": [{"charges": "+1/-1", "above_valence_band_eV": 1.68, "below_conduction_band_eV": 1.36}, {"charges": "-1/-3", "above_valence_band_eV": null, "below_conduction_band_eV": null}]}, "structure": {"cell": {"a": 8.015, "b": 8.38, "c": 10.923, "beta": 117.37}, "sites": [["Ge", "4e", 0.0347, 0.1679, 0.2803], ["Ge", "4e", 0.4754, 0.747, 0.9026], ["Si", "4e", 0.1997, 0.7179, 0.5298], ["S", "4e", 0.0659, 0.1902, 0.6043], ["S", "4e", 0.1939, 0.6237, 0.7101], ["S", "4e", 0.2487, 0.5411, 0.4064], ["S", "4e", 0.4319, 0.6296, 0.0857]], "relaxed_in": "r²SCAN+rVV10", "starting_structure": "a guess, made by putting other elements into another crystal's structure, and relaxing or resizing it with learned potentials"}, "ground_state": {"method": "r²SCAN+rVV10", "program": "our DFT code", "energy_above_hull_meV_per_atom": 56, "magnetic_order": "none"}, "notes_on_the_results": {"notes": ["VASP then ran HSE06 on five of the defect's structures and on the perfect cell, with the atoms held. Those are the states that were stable in r²SCAN or might become so, and the hybrid hasn't tested any other charge. The valence-band top is the perfect cell's highest level, moved by r²SCAN's step from its k-point to the true top, and the gap of 3.0 eV is HSE06's by our DFT code.", "The study in r²SCAN has these doubts. At a charge of −3, but for the move of the conduction-band bottom to HSE06's, electrons are bound hardly more deeply than in the perfect crystal, if at all, and may lie on the host. So that charge isn't counted. Whether a charge more negative than −1 is stable isn't known, since that turns on an energy that this method can't give. The hybrid ran only on its structures, so a level beside a charge of −3 isn't settled here either.", "As the Fermi level rises through the gap, the defect's charge seems to go from +1 to −1, then −3. (+1/−1) lies 1.68 eV above the valence-band top and 1.36 eV below the conduction-band bottom. It takes more than one electron at once, but there the charge 0 lies 0.08 eV higher, so near that a negative U isn't shown. (−1/−3) isn't settled, and came out 2.47 eV above the valence-band top and 0.57 eV below the conduction-band bottom. It takes more than one electron at once (negative U), and there the charge −2 lies 0.13 eV higher.", "Counting from the valence-band top, the study from r²SCAN+rVV10's energies, in the same gap, has (+1/−1) at 1.61 eV; (−1/−3) at 2.41 eV. Not all of that study's levels are settled.", "At a charge of +1, it has 3 S at 2.27 to 2.39 Å, where Ge had 3 S at 2.37 to 2.57 Å, and lies 0.3 Å off the site, and one Ge atom has moved 0.8 Å away from the defect's site. At a charge of −1, it has 2 S at 2.27 to 2.41 Å and 1 Ge at 2.62 Å, where Ge had 3 S at 2.37 to 2.57 Å (of which 1 S is now 3.09 Å away), and one Ge atom has moved 1.1 Å towards the defect's site. At a charge of −3, it has 1 S at 2.30 Å, 1 Si at 2.32 Å and 1 Ge at 2.61 Å, where Ge had 3 S at 2.37 to 2.57 Å (of which 2 S are now 3.17 to 3.25 Å away), and lies 0.9 Å off the site, and 2 Ge atoms have moved 1.0 to 1.3 Å towards the defect's site.", "At a charge of −1 and −3 at least one starting structure didn't settle, or rearranged the whole cell, and is left out.", "HSE06 often makes so wide a gap too narrow, by a few tenths of an eV or, in the widest, by over 2 eV, so levels may lie further from one edge or both than is given, and one just inside the true gap may be missed."], "on_the_method": {"known_error": "Twenty donors' levels were 0.13 eV from measured ones on average, but the eight deeper than 0.1 eV were 0.3 off and the worst 1.2."}}, "run_times": {"this_property": ["Our DFT code, r²SCAN single point (28 atoms, 16 k-points): 12 s on 4 vCPUs (AMD EPYC).", "Our DFT code, r²SCAN single point (28 atoms, 60 k-points): 12 s on 16 vCPUs (AMD EPYC).", "Our DFT code, r²SCAN single point with band energies, 3 runs (28 atoms, 16 k-points): from 14 s (bands at 34 k-points) to 20 s (bands at 50 k-points) on 16 vCPUs (AMD EPYC), summing to 51 s.", "Our DFT code, HSE06 single point with band energies (28 atoms, 20 k-points, bands at 3 k-points): 3.9 min on 32 vCPUs (AMD EPYC).", "Our DFT code, r²SCAN single point with band energies (28 atoms, 30 k-points, bands at 4 k-points): 8 s on 16 vCPUs (AMD EPYC).", "Our DFT code, r²SCAN DFPT Γ-point phonons, permittivity and Born charges with their ground state (28 atoms, 24 k-points, further k-points of its own for the field's response): 1.9 min on 16 vCPUs (AMD EPYC).", "pydefect, finite-size charge corrections, 25 runs: 2 to 3 s each on 4 vCPUs, summing to 51 s.", "Its runs, timed or not, include those on the perfect crystal, and the semilocal search for the defect's structures."]}}